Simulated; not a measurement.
{"film": "amorphous In–Ga–Zn oxide (In:Ga:Zn = 1:3:6)", "defect": "two H in an oxygen vacancy", "method": "Plane-wave PAW DFT in VASP 6.6.1, with the potentials In_d, Ga_d_GW, Zn, O and H, at 450 eV, in a periodic amorphous cell of about 72 metal atoms, made self-consistent at the one k-point (¼, ¼, ¼). Each run begins with a rough one in PBEsol, which in a charged cell gives a BRMIX warning, as it starts from neutral atoms. Every run is a single point at a structure that r²SCAN relaxed in our DFT code, in a cell that a learned potential had quenched. A defect's structure is a minimum from a search about one site. It needn't be the lowest there, nor its charge the stable one. The cell has one defect for about 100 O, and a uniform background cancels any charge. Its O are matched to the perfect film's by the least movement, which also names any vacant site, and a distance from the defect is from the nearest of that site and its H. r²SCAN and LAK are meta-GGAs, and HSE06 is a screened hybrid. A quadrupole coupling, as NMR sees it, is C_Q = eQV_zz/h, where V_zz is the largest principal value in size of the electric field gradient at the nucleus, with the atoms at rest and no spin. η is that tensor's asymmetry, from 0 to 1, and near 1 the sign of C_Q means little. Q is 2.85783 for ²H, −25.58 for ¹⁷O, 772 for ¹¹⁵In, 107 for ⁷¹Ga and 122 for ⁶⁷Zn, in mb (Pyykkö, Mol. Phys. 116, 1328, 2018), the last good to 8%. The cores are frozen, so their polarisation is left out. The atoms described are any H, any hydroxyl's O, the nearest metal to any H on metal and, where electrons are trapped, the nearby metal or pair of metals whose spheres gain most s electrons in r²SCAN. Beside an H, those must also match the metals that hold the electrons in our DFT code. If that leaves no O or no metal, the most changed one is added, which is that within 4 Å whose 1s level the defect moves most, up or down. In, Ga and Zn count as bonded to O within 2.65, 2.35 and 2.5 Å, and to H within 2.45, 2.2 and 2.25, and H to O within 1.3.", "film's_making": "The film is modelled by 8 cubic, periodic and stoichiometric cells of 154 atoms, with no surface and no hydrogen of their own. A learned potential cooled each from a melt, at 10 K/ps from 1,900 to 700 K, at no pressure. r²SCAN relaxed the cells to zero pressure, though a cube keeps a shear stress of about 1 GPa, and aged them: it put a vacancy (neutral, and +2) or a proton at each O, or a hydride beside each metal atom, relaxed, undid that and relaxed again, and kept any form that was over 0.04 eV lower with no O–O or metal–metal bond. A wider search can still find lower ones. A sputtered or ALD film isn't made so, and its structure may differ.", "known_errors": "Against PySCF's r²SCAN with all electrons in 11 small molecules, the gradients at In, Ga and Zn were on average 10 to 12% too small with the usual potentials, and 2 to 4% with semicore ones, which free the next s and p shells. With either they were about 4% too small at O, and 3% too large at H. In four cells of amorphous InGaZnO₄, semicore potentials raised In's by 10%, Ga's by 9% and Zn's by 4%. No value here is corrected for that. In five defects' cells with the usual potentials, a cutoff of 600 eV or four k-points moved an element's in r²SCAN by under 1% on average. No larger cell was tried, and no second code has repeated a film.", "lab_check": "Against seven measured couplings of Zn, Ga and O in crystalline oxides and hydroxides, r²SCAN's median miss was 20%, which misses our bar of 15%, LAK's 20% and HSE06's 18%. r²SCAN's were 20 to 26% too small at three Ga, 43% at the one Zn, and up to 17% too large at three O. With semicore potentials, which we tried afterwards, its median miss was 18%. We found none at In or H, or in a film.", "series": "Quadrupole couplings: pairs of H in oxygen vacancies in amorphous In–Ga–Zn oxide (In:Ga:Zn = 1:3:6)", "cell": {"name": "cell 6, site 96", "atoms_with_no_defect": "In7 Ga21 Zn42 O84", "side_Å": 12.43, "film's_density_g/cm³": 5.44}, "charge": "0", "hydrogen_is": "two H on metals", "metals_about_the_vacant_site_in_the_perfect_film": "In3Zn", "atoms_within_4_Å_of_the_defect_or_described_below,_by_their_numbers_in_this_cell,_xyz_in_Å": "the vacant site: -0.72 -0.61 -1.00; H 153: 0.00 0.00 0.00; H 154: -1.49 -0.55 -1.41; Zn 60: -2.99 -0.35 -0.78; In 6: 0.41 -1.64 0.73; In 1: -1.11 -0.04 -3.25; In 4: 1.39 0.56 -1.46; O 100: 2.28 -0.93 -0.14; O 106: -3.23 0.15 -3.20; O 145: -2.29 1.19 0.53; O 103: -3.48 -2.30 -1.40; O 126: -1.35 -2.80 0.36; O 79: -1.68 -2.25 -3.48; O 101: 0.97 -0.60 -3.12; O 93: -0.33 1.84 -2.10; In 5: -1.50 0.49 2.32; In 0: -1.63 -3.41 -1.65; O 134: -0.09 -1.03 2.69; Zn 30: -1.42 2.51 -0.59; O 121: 0.33 1.66 2.42; O 94: 2.21 2.01 0.08; Ga 18: -3.66 -1.70 -3.16; Ga 26: 1.23 2.84 1.45; Zn 28: 3.31 0.48 0.85; O 118: -4.75 0.13 -0.15; Zn 35: 1.23 0.33 3.49; O 77: 0.42 -4.16 -1.64; O 114: -0.05 3.83 0.47", "nuclei": [{"nucleus": "²H of atom 153", "is": "an H on metal", "neighbours_(and_how_many_O_each_metal_has)": "In at 1.84 Å (4 O), In at 2.10 Å (5 O); nearest O at 2.47 and 2.63 Å; H at 2.12 Å", "C_Q_MHz": {"r²SCAN": 0.04, "LAK": 0.042, "HSE06": 0.041}, "η": {"r²SCAN": 0.63, "LAK": 0.63, "HSE06": 0.62}}, {"nucleus": "²H of atom 154", "is": "an H on metal", "neighbours_(and_how_many_O_each_metal_has)": "Zn at 1.64 Å (4 O), In at 1.95 Å (5 O); nearest O at 2.60 and 2.64 Å; H at 2.12 Å", "C_Q_MHz": {"r²SCAN": 0.053, "LAK": 0.054, "HSE06": 0.055}, "η": {"r²SCAN": 0.46, "LAK": 0.46, "HSE06": 0.46}}, {"nucleus": "¹⁷O of atom 106", "is": "the most changed O within 4 Å", "neighbours_(and_how_many_O_each_metal_has)": "Ga at 1.90 Å (5 O), Zn at 1.95 Å (4 O), In at 2.13 Å (5 O), Zn at 2.48 Å (4 O)", "from_the_defect_Å": 2.6, "in_the_perfect_film": "Ga at 1.92 Å (5 O), Zn at 2.06 Å (4 O), In at 2.12 Å (6 O), Zn at 2.25 Å (5 O)", "moved_from_there_Å": 0.32, "in_the_perfect_film_in_r²SCAN": {"C_Q_MHz": -2.42, "η": 0.98}, "C_Q_MHz": {"r²SCAN": 2.99, "LAK": 2.87, "HSE06": 3.16}, "η": {"r²SCAN": 0.3, "LAK": 0.19, "HSE06": 0.3}}, {"nucleus": "¹¹⁵In of atom 6", "is": "the nearest metal to an H on metal", "neighbours": "O at 2.12, 2.14, 2.18 and 2.20 Å; H at 1.84 Å; nearest metal Zn at 3.24 Å", "from_the_defect_Å": 1.84, "in_the_perfect_film": "O at 2.12, 2.12, 2.12, 2.16 and 2.23 Å; nearest metal Ga at 3.24 Å", "moved_from_there_Å": 0.27, "in_the_perfect_film_in_r²SCAN": {"C_Q_MHz": 190, "η": 0.28}, "C_Q_MHz": {"r²SCAN": -202, "LAK": -201, "HSE06": -213}, "η": {"r²SCAN": 0.69, "LAK": 0.69, "HSE06": 0.67}}, {"nucleus": "⁶⁷Zn of atom 60", "is": "the nearest metal to an H on metal", "neighbours": "O at 1.93, 2.11, 2.14 and 2.48 Å; H at 1.64 Å; nearest metal Ga at 2.82 Å", "from_the_defect_Å": 1.64, "in_the_perfect_film": "O at 2.04, 2.06, 2.08, 2.15 and 2.25 Å; nearest metal Ga at 2.84 Å", "moved_from_there_Å": 0.16, "in_the_perfect_film_in_r²SCAN": {"C_Q_MHz": 28.2, "η": 0.08}, "C_Q_MHz": {"r²SCAN": 39.9, "LAK": 41.0, "HSE06": 40.5}, "η": {"r²SCAN": 0.73, "LAK": 0.73, "HSE06": 0.76}}], "other_atoms_within_4_Å": {"columns": "the atom (and its neighbours), its distance from the defect in Å, C_Q in MHz in the perfect film in r²SCAN, the same here in r²SCAN, LAK and HSE06, and η here in r²SCAN", "rows": ["In 1 (5 O and 1 H, was 6 O) 1.95 187 240 238 254 0.42", "In 4 (5 O and 1 H, was 6 O) 2.10 -125 -137 -136 -146 0.58", "O 100 (In2Zn2) 2.47 3.18 -2.76 -2.65 -2.84 0.72", "O 145 (InZn3) 2.63 -2.87 -2.68 -2.53 -2.83 0.53", "O 103 (InGaZn2) 2.64 1.44 -1.29 -1.30 -1.34 0.00", "O 126 (In2Zn2) 2.66 2.65 3.23 3.12 3.33 0.29", "O 79 (In2GaZn) 2.68 2.53 2.79 2.65 2.89 0.18", "O 101 (In2Zn2) 2.72 3.38 3.32 3.02 3.55 0.53", "O 93 (In2Zn2) 2.72 -1.68 -1.83 -1.67 -1.95 0.62", "In 5 (5 O) 2.81 -150 -157 -158 -167 0.23", "In 0 (5 O) 2.87 150 143 140 149 0.71", "O 134 (In2Zn2) 2.88 -2.77 -1.96 -1.94 -2.00 0.90", "Zn 30 (4 O) 2.95 24.2 23.2 23.7 23.6 0.10", "O 121 (InGaZn) 2.95 4.77 4.86 4.53 5.03 0.78", "O 94 (InGa2Zn) 2.99 -1.69 -2.04 -1.95 -2.17 0.72", "Ga 18 (5 O) 3.02 -22.4 -18.6 -18.8 -19.3 0.78", "Ga 26 (4 O) 3.41 -19.4 -19.2 -19.2 -20.1 0.51", "Zn 28 (4 O) 3.45 20.2 -19.2 -19.4 -19.9 0.97", "O 118 (Zn4) 3.57 2.02 2.14 -2.05 2.22 0.96", "Zn 35 (4 O) 3.72 -22.9 -23.1 -23.3 -24.2 0.69", "O 77 (InGaZn) 3.78 4.78 4.78 4.41 4.99 0.88", "O 114 (Ga2Zn2) 3.86 -1.68 -1.71 -1.65 -1.81 0.25"]}, "run_times": ["r²SCAN ground state, with core levels and field gradients, in VASP, 2 runs (154 to 155 atoms): 434 to 516 s each on 16 vCPUs (AMD EPYC, Intel Xeon).", "LAK ground state, with core levels and field gradients, in VASP (155 atoms): 674 s on 16 vCPUs (AMD EPYC).", "HSE06 ground state, with core levels and field gradients, in VASP (155 atoms): 2,691 s on 16 vCPUs (AMD EPYC)."]}